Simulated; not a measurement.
{"reaction": "La(Me-amd)3 → La(Me-amd)2 + Me-amd", "what": "Loss of Me-amd from tris(N,N'-dimethylacetamidinato)lanthanum as a radical, in the gas", "ligands": {"Me-amd": "N,N'-dimethylacetamidinato"}, "about": "Each species is calculated as one uncharged molecule in vacuum, in its lowest form found, whatever its form in a real solid, liquid or vapour. Molecules are chosen to fill series, and some have never been made.", "series": ["Loss of Me-amd from M(Me-amd)3 as a radical, in the gas", "Loss of X from LaX3 as a radical, in the gas"], "method": {"program": "The DFT code, in Gaussian basis sets, with all electrons and scalar relativity (X2C).", "structures": "Shapes, conformers and spins were searched with the learned potential OrbMol-v2. The lowest few of each spin were then relaxed in PBE0-D3(BJ), which also gave the harmonic vibrations. That used x2c-TZVPPall on C and H, and the energies' basis on other atoms.", "energies": "Single points on those structures, each with a search for lower electronic states, in x2c-TZVPPall (quadruple zeta from K on) with added diffuse functions, and with no counterpoise correction. Open shells are unrestricted, and so is a singlet where that lowers it. Each species has the spin that is lowest in ωB97M-V, which is the main method. ωB97M(2) is a double hybrid. Its second-order term can fail badly for a partly filled d shell, above all in the first row.", "thermal_terms": "An ideal gas at 1 bar, of rigid rotors with PBE0-D3(BJ)'s unscaled harmonic vibrations. The entropy of modes under about 100 cm⁻¹ is damped by Grimme's formula. Only one conformer counts, so entropies and free energies of floppy molecules are rough. All the methods share these terms, and the spin–orbit shift.", "charges_and_bond_orders": "Intrinsic charges and spin populations come from the DFT code's own form of intrinsic atomic orbitals, and bond orders are Wiberg–Mayer indices in similar orbitals.", "spin_orbit_coupling": "Its shift is that of self-consistent two-component PBE0, in a triple-zeta basis with spin–orbit core potentials on heavy atoms. A light degenerate radical has its first-order lowering instead, and a free F, Cl or Br atom has its hydride's shift plus that lowering (an atom's from the DFT code's built-in PBE atom)."}, "check_against_measurements": "This reaction counts as unchecked, as the check had too few cases like it. On 30 measured transition metals' bond enthalpies (nearly all to F, Cl or methyl, and none of them to Zr or Hf), ωB97M-V is off by a mean of 18 kJ/mol (4.8%), and passes the marks that were set beforehand.", "check_of_the_search": "Of 139 random reactions that were searched again, with 2.5 times the effort and other random starts, 0 of 263 species and 2 of 32 saddles came out over 4 kJ/mol lower. The largest fall in a barrier was 41 kJ/mol (13%). The reaction enthalpies moved by a mean of 0.1 kJ/mol (0.04%). That leaves out 1 whose repeat hadn't ended.", "products_less_reactants": {"enthalpy_at_298_K_kJ_per_mol": {"ωB97M-V": 456.3, "PBE0-D3(BJ)": 430.1, "r²SCAN-D4": 419.2, "ωB97M(2)": 450.6}, "agreement": "The 4 values agree on its sign. They span 37 kJ/mol, or 8% of ωB97M-V's.", "its_parts_kJ_per_mol": {"ωB97M-V electronic energy": 465.2, "spin–orbit shift": -0.3, "PBE0-D3(BJ) zero-point energy": -6.1, "heating to 298 K": -2.4}, "PBE0-D3(BJ)_entropy_at_298_K_J_per_mol_K": 185, "ωB97M-V_Gibbs_energy_at_1_bar_kJ_per_mol": {"298 K": 401, "500 K": 361, "700 K": 321}, "D3(BJ)_dispersion's_part_of_PBE0's_value_kJ_per_mol": 17.1}, "the_broken_bond_in_PBE0-D3(BJ)": {"ligand": "Me-amd", "binds": "by 2 of its 2 possible donor atoms", "distances_Å": {"La–N": [2.507, 2.509]}, "sum_of_those_bonds'_orders": 0.91, "ligand's_intrinsic_charge_e": -0.42, "ligand's_Bader_charge_e": -0.73, "electronic_energy_to_part_the_unrelaxed_fragments_kJ_per_mol": 469, "their_relaxation_afterwards_kJ_per_mol": {"the rest": -9, "the ligand": -22}}, "ceilings_on_the_rate": {"method": "A rough ceiling, as no path was searched: the equilibrium constant, times the rate at which the two products would rejoin if every collision of hard spheres 5 Å across did so, and at most kT/h. A barrier to rejoining, a change of spin or the need to line up makes the real rate lower, perhaps by powers of ten. It's the forward rate alone, in the high-pressure limit, so a small molecule at a reactor's pressure can be far slower, and a surface far faster. The rates aren't checked against measurements, and an error of 10 kJ/mol changes one 8-fold at 300 °C. The methods share their entropies, whose error can be tenfold too, and isn't in the spread.", "200 °C": {"log10_of_the_rate_per_s": {"ωB97M-V": -30.8, "PBE0-D3(BJ)": -27.9, "r²SCAN-D4": -26.7, "ωB97M(2)": -30.1}, "spread_across_methods_in_powers_of_ten": 4.1, "in_ωB97M-V": {"set_by": "the products' parting", "ΔH_kJ_per_mol": 454, "log10_of_the_prefactor_of_exp(−ΔH/RT)_per_s": 19.4}}, "300 °C": {"log10_of_the_rate_per_s": {"ωB97M-V": -21.9, "PBE0-D3(BJ)": -19.5, "r²SCAN-D4": -18.5, "ωB97M(2)": -21.4}, "spread_across_methods_in_powers_of_ten": 3.4, "in_ωB97M-V": {"set_by": "the products' parting", "ΔH_kJ_per_mol": 453, "log10_of_the_prefactor_of_exp(−ΔH/RT)_per_s": 19.3}}, "400 °C": {"log10_of_the_rate_per_s": {"ωB97M-V": -15.7, "PBE0-D3(BJ)": -13.7, "r²SCAN-D4": -12.8, "ωB97M(2)": -15.3}, "spread_across_methods_in_powers_of_ten": 2.9, "in_ωB97M-V": {"set_by": "the products' parting", "ΔH_kJ_per_mol": 452, "log10_of_the_prefactor_of_exp(−ΔH/RT)_per_s": 19.3}}}, "species": [{"species": "La(Me-amd)3", "name": "tris(N,N'-dimethylacetamidinato)lanthanum", "formula": "C12H27LaN6", "spin": "singlet", "starts_relaxed": {"by the learned potential": 32, "by DFT, until clearly higher": 1}, "in_PBE0-D3(BJ)": {"bonds_to_the_centre": [{"ligand": "Me-amd", "count": 3, "binds": "by 2 of its 2 possible donor atoms", "distances_Å": {"La–N": [2.507, 2.509]}, "sum_of_those_bonds'_orders": 0.91, "ligand's_intrinsic_charge_e": -0.42}], "angles_degrees": {"N–La–N": [53, 99, 101, 102, 103, 104, 126, 127, 129]}, "centre's_charge_e": {"intrinsic": 1.27, "Bader": 2.2}, "dipole_moment_D": 0.05, "highest_filled_level_eV": -5.23, "orbital_gap_eV": 4.87, "zero_point_energy_kJ_per_mol": 1024.2, "entropy_at_298_K_J_per_mol_K": 773, "strongest_harmonic_infrared_bands_[cm⁻¹,km/mol]": [[1235, 448], [1437, 326], [1522, 209], [1600, 1313], [2977, 751]], "atoms_Å": "La 0.000 0.000 0.000; C 1.568 1.404 3.114; N 1.419 1.174 1.704; C 2.251 1.708 0.824; C 3.412 2.579 1.212; N 2.009 1.430 -0.451; C 2.859 1.955 -1.481; H 1.485 2.463 3.393; H 2.518 1.030 3.518; H 0.773 0.878 3.646; H 3.318 3.559 0.739; H 4.345 2.142 0.850; H 3.487 2.718 2.287; H 2.874 3.053 -1.514; H 3.903 1.621 -1.394; H 2.499 1.615 -2.453; C 1.032 -2.529 -2.593; N 0.597 -2.063 -1.306; C 0.402 -2.901 -0.298; C 0.608 -4.385 -0.410; N 0.007 -2.356 0.845; C -0.234 -3.179 1.995; H 1.135 -1.673 -3.263; H 2.010 -3.027 -2.568; H 0.323 -3.218 -3.069; H -0.317 -4.910 -0.161; H 1.360 -4.713 0.311; H 0.924 -4.688 -1.404; H -1.030 -3.920 1.839; H -0.549 -2.548 2.829; H 0.656 -3.728 2.331; C -3.110 0.869 1.937; N -2.265 0.762 0.780; C -2.664 1.183 -0.409; C -4.014 1.796 -0.656; N -1.795 1.036 -1.402; C -2.134 1.460 -2.730; H -4.044 0.298 1.847; H -3.380 1.905 2.185; H -2.580 0.468 2.802; H -4.557 1.215 -1.405; H -3.898 2.803 -1.062; H -4.617 1.852 0.246; H -1.296 1.255 -3.399; H -3.007 0.936 -3.144; H -2.341 2.537 -2.802"}}, {"species": "La(Me-amd)2", "name": "bis(N,N'-dimethylacetamidinato)lanthanum", "formula": "C8H18LaN4", "spin": "doublet", "⟨S²⟩_in_ωB97M-V": 0.751, "starts_relaxed": {"by the learned potential": 32, "by DFT, until clearly higher": 2}, "in_PBE0-D3(BJ)": {"bonds_to_the_centre": [{"ligand": "Me-amd", "count": 2, "binds": "by 2 of its 2 possible donor atoms", "distances_Å": {"La–N": [2.447, 2.452]}, "sum_of_those_bonds'_orders": 1.06, "ligand's_intrinsic_charge_e": -0.35}], "angles_degrees": {"N–La–N": [55, 94, 122, 134, 135]}, "centre's_charge_e": {"intrinsic": 0.7, "Bader": 1.47}, "centre's_intrinsic_spin_population": 0.97, "dipole_moment_D": 3.74, "highest_filled_level_eV": -2.64, "orbital_gap_eV": 1.91, "zero_point_energy_kJ_per_mol": 683.9, "entropy_at_298_K_J_per_mol_K": 597, "strongest_harmonic_infrared_bands_[cm⁻¹,km/mol]": [[1238, 206], [1432, 153], [1520, 150], [1578, 560], [2989, 504]], "atoms_Å": "La 0.000 0.000 0.000; C 2.342 1.801 2.263; N 1.454 0.760 1.822; C 1.296 -0.339 2.552; C 2.045 -0.528 3.838; N 0.469 -1.247 2.053; C 0.251 -2.509 2.706; H 3.378 1.459 2.383; H 2.032 2.250 3.215; H 2.353 2.603 1.523; H 1.743 -1.429 4.365; H 1.892 0.331 4.493; H 3.118 -0.586 3.636; H -0.210 -2.404 3.695; H 1.170 -3.097 2.825; H -0.432 -3.107 2.101; C 1.482 0.548 -3.361; N 0.811 -0.169 -2.309; C 0.502 -1.453 -2.437; C 0.829 -2.261 -3.659; N -0.097 -2.009 -1.392; C -0.428 -3.406 -1.399; H 1.644 1.579 -3.042; H 0.898 0.593 -4.288; H 2.468 0.132 -3.605; H 1.230 -1.652 -4.464; H 1.562 -3.031 -3.406; H -0.063 -2.778 -4.018; H -1.150 -3.670 -2.182; H -0.885 -3.671 -0.444; H 0.448 -4.055 -1.528"}}, {"species": "Me-amd", "name": "the neutral radical of the N,N'-dimethylacetamidinato ligand", "formula": "C4H9N2", "smiles": "C[N]C(C)=NC", "spin": "doublet", "⟨S²⟩_in_ωB97M-V": 0.786}], "run_times": ["search over shapes, conformers and spins, with the learned potential OrbMol-v2, 3 runs (15 to 46 atoms): 58 to 452 s each on 4 vCPUs (AMD EPYC).", "PBE0-D3(BJ) relaxations and vibrations, in the DFT code (46 atoms): 832 s on 32 vCPUs (Intel Xeon).", "single points in four functionals, with PBE0's charges and bond orders, in the DFT code (46 atoms): 386 s on 32 vCPUs (Intel Xeon).", "PBE0-D3(BJ) relaxations and vibrations, in the DFT code (31 atoms): 1,703 s on 16 vCPUs (AMD EPYC).", "single points in four functionals, with PBE0's charges and bond orders, in the DFT code (31 atoms): 1,037 s on 16 vCPUs (AMD EPYC).", "PBE0-D3(BJ) relaxations and vibrations, in the DFT code (15 atoms): 69 s on 4 vCPUs (AMD EPYC).", "single points in four functionals, with PBE0's charges and bond orders, in the DFT code (15 atoms): 68 s on 4 vCPUs (AMD EPYC).", "PBE0 single points without and with spin–orbit coupling, in the DFT code, 2 runs (31 to 46 atoms): 61 to 219 s each on 16 vCPUs (AMD EPYC).", "PBE0 single points without and with spin–orbit coupling, in the DFT code (15 atoms): 29 s on 4 vCPUs (AMD EPYC).", "PBE0-D3(BJ) single points of the two unrelaxed fragments, in the DFT code (31 atoms): 62 s on 16 vCPUs (AMD EPYC)."]}